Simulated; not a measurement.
{"formula": "Nb5Cr4Ru", "space_group": "P4/mmm", "property": "plasma frequency and Fermi velocity", "method": {"name": "r²SCAN", "program": "The DFT code and BoltzTraP2 26.3.1", "known_error": "In our tests on 28 metals, its plasma frequencies missed the measured ones by 13% in the median and were mostly too high, most of all in the magnets Fe and FeSn, at 1.7 and 2.6 times the measured."}, "notes": ["BoltzTraP2 interpolated the bands from 2189 irreducible k-points. The sums over the Fermi surface are at 300 K, without spin–orbit coupling. The plasma frequency is Drude's, unscreened. All electrons are taken to have one mean free path λ, which isn't calculated. Correlations that make electrons heavier are left out.", "These are the figures of the magnetic order that is given, and can change much with that order.", "The remaining notes are on the crystal's structure and ground state.", "r²SCAN puts the magnetic metals Cr, Fe and Co too low in energy beside many of their compounds, so one that has been made can seem unstable, most of all where that element is among its competing phases.", "r²SCAN can give a metal moments that are too large, or that the real one lacks, and can choose the wrong order."], "caution": "The crystal's structure or ground state is in some doubt; see the notes after the results.", "values": {"plasma_frequency_eV": 5.23, "rms_fermi_velocity_1e5_m_per_s": 4.9, "resistivity_times_mean_free_path_1e-16_ohm_m2": 9.77, "lowest_plasma_frequency_eV": 4.31, "highest_plasma_frequency_eV": 5.63, "resistivity_times_mean_free_path_along_best_axis_1e-16_ohm_m2": 8.26, "resistivity_times_mean_free_path_along_worst_axis_1e-16_ohm_m2": 15.5, "spin_polarisation_of_current_percent": -19}, "structure": {"cell": {"a": 3.107, "c": 15.592}, "sites": [["Nb", "1a", 0, 0, 0], ["Nb", "2g", 0, 0, 0.1997], ["Nb", "2g", 0, 0, 0.3953], ["Cr", "2h", 0.5, 0.5, 0.0993], ["Cr", "2h", 0.5, 0.5, 0.2992], ["Ru", "1d", 0.5, 0.5, 0.5]], "relaxed_in": "r²SCAN", "starting_structure": "a guess, made by putting other elements into a known structure and scaling its cell"}, "ground_state": {"method": "r²SCAN", "program": "dft", "energy_above_hull_meV_per_atom": 142, "magnetic_order": "ferromagnetic", "kind_of_order_is_decided_in_this_method": false}, "notes_on_the_results": {"notes": ["The plasma frequency is 5.63 eV in the ab plane and 4.31 along c, with a root mean square of 5.23.", "The resistivity times λ is 8.26 × 10⁻¹⁶ Ω m² in the ab plane and 15.5 along c, with a harmonic mean of 9.77.", "The mean plasma frequency is 3.32 eV for the majority spin and 4.04 eV for the minority spin, which add in squares. In these sums the two spins have 0.15 and 0.50 states per eV and atom, with root-mean-square velocities of 6.41 and 4.32 × 10⁵ m/s. With one relaxation time, the current's spin polarisation is 19%, in favour of the minority spin.", "The remaining notes are on the crystal's structure and ground state.", "The magnetic order is undecided, since the lowest states are too close to rank with confidence."]}, "run_times": {"this_property": ["r²SCAN single point with band energies, 13 runs (10 atoms, 576 k-points, spin-polarised): from 16 s (bands at 63 k-points) to 41 s (bands at 320 k-points) on 16 vCPUs (AMD EPYC), summing to 6.6 min.", "BoltzTraP2, band interpolation and Boltzmann transport, 5 runs (10 atoms): from 7 s (19 bands, 63 irreducible k-points) to 46 s (20 bands, 2,189 irreducible k-points) on 4 vCPUs (AMD EPYC), summing to 85 s.", "Together these used 1.8 vCPU-hours."]}}